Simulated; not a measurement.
{"formula": "La3RhSi3", "space_group": "C2/m", "property": "magnetic ground state among collinear orders", "method": {"name": "r²SCAN", "program": "dft", "known_error": "On metals with no moment on V to Ni or in an f shell in our tests, it told rightly whether a magnet has a net moment or is an antiferromagnet in 4 of 7, gave moments to 7 of 18 that have no magnetic order, and made weak magnets' moments several times too large. Its competing phases and elements may have used any of our builds. Put on one zero, their energies agreed within 0.13 meV per atom in nine of ten, but about one magnetic run in fifty ended in another state."}, "notes": ["The moments are spins alone, and a site's is that within a sphere whose radius is about 0.4 of its atom's shortest bond.", "A label such as La2 counts that element's sites, in the structure's order."], "caution": "Some of these results are doubtful; see the notes after them.", "structure": {"cell": {"a": 11.452, "b": 4.355, "c": 14.138, "beta": 108.87}, "sites": [["La", "4i", 0.0241, 0, 0.3881], ["La", "4i", 0.1111, 0, 0.9219], ["La", "4i", 0.2429, 0, 0.2276], ["Rh", "4i", 0.2621, 0, 0.6145], ["Si", "4i", 0.3168, 0, 0.459], ["Si", "4i", 0.4081, 0, 0.9256], ["Si", "4i", 0.4547, 0, 0.7666]], "relaxed_in": "r²SCAN", "starting_structure": "a calculated one from the Alexandria database"}, "values": {"magnetic_order": "antiferromagnetic", "kind_of_order_is_decided_in_this_method": false, "net_moment_μB_per_formula_unit": 0.0, "site_moments_μB": {"La2": [0.15, -0.15], "La3": [0.1, -0.1]}, "list_of_orders": [{"order": "the ground state's order (spins opposed in all of the La2–La2 pairs at 3.88 Å, none at 3.90 Å and none at 11.39 Å)", "energy_meV_per_magnetic_atom": -0.7}, {"order": "parallel spins", "energy_meV_per_magnetic_atom": 0}, {"order": "spins opposed in all of the La2–La2 pairs at 3.88 Å, none at 3.90 Å and all at 11.39 Å", "energy_meV_per_magnetic_atom": 0.2}, {"order": "spins opposed in none of the La2–La2 pairs at 3.88 Å, none at 3.90 Å and all at 11.39 Å", "energy_meV_per_magnetic_atom": 2.5}]}, "ground_state": {"method": "r²SCAN", "program": "dft", "energy_above_hull_meV_per_atom": 55}, "notes_on_the_results": {"notes": ["By their coarse meshes of k-points, the list's energies can be several meV off.", "Another structure of this formula, one built by analogy in space group C2/m too but with its atoms arranged differently, lies 8 meV per atom below the crystal.", "The magnetic order is undecided, since the lowest states are too close to rank with confidence. One of them has a net moment of 1.0 μB per formula unit, and the values are for another. Spins are parallel out to 3.78 Å, and opposed in all of the La2–La2 pairs at 3.87 Å and in none at 3.90 Å. DFT often gives a metal weak moments that the real one lacks, so this one's may not be real.", "This is the lowest state found from 13 collinear starts. The list's distances and energies, per magnetic atom, are from rougher runs with fewer k-points, on the structure relaxed from parallel spins. With the two compared states relaxed and with the full k-points, this state lies 1.8 meV per magnetic atom below parallel spins. The list leaves out the state without moments, which lies at +15.7. The atoms that count as magnetic here are 2/3 of the La."]}}